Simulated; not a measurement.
{"formula": "PtSeO3", "space_group": "C2/m", "property": "Bader charges", "method": {"name": "r²SCAN+rVV10, with Bader's analysis of the density", "program": "our DFT code", "known_error": "In our tests on over 100 crystals, our DFT code's and VASP's mean charges of an element differed by 0.01 e in the median, and by about 0.3 e at most, in perchlorates, where our DFT code's match a calculation with all the electrons."}, "notes": ["A Bader charge is not an oxidation state: in a salt it's usually smaller, and in an alloy it also counts how the atoms share the space.", "Our own script averages the atoms' charges, and gives any maximum of the density on a bond between two like atoms of a non-metal or metalloid to those atoms.", "The values leave out spin–orbit coupling.", "The remaining notes are on the crystal's structure and ground state.", "With spin–orbit coupling a gap in r²SCAN+rVV10 is usually too narrow, so it needn't be nearer the real one than the gap without."], "caution": "The crystal's structure or ground state is in some doubt; see the notes after the results.", "structure": {"cell": {"a": 6.775, "b": 6.977, "c": 6.96, "beta": 117.62}, "sites": [["Pt", "4e", 0.25, 0.25, 0], ["Se", "4i", 0.1756, 0, 0.3633], ["O", "4i", 0.1055, 0, 0.8616], ["O", "8j", 0.2234, 0.3054, 0.7057]], "relaxed_in": "r²SCAN+rVV10", "starting_structure": "a calculated one from the Alexandria database"}, "values": {"mean_charges_e": {"Pt": 0.99, "Se": 2.05, "O": -1.01}, "mean_basin_volumes_Å3": {"Pt": 19.9, "Se": 15.3, "O": 12.6}}, "ground_state": {"method": "r²SCAN+rVV10", "program": "our DFT code", "energy_above_hull_meV_per_atom": 95, "magnetic_order": "none"}, "notes_on_the_results": {"notes": ["The remaining notes are on the crystal's structure and ground state.", "Another structure of this formula, one built by analogy with a form of PdSeO₃, in space group P2_1/m, lies 16 meV per atom below the crystal.", "In our tests on compounds of Rh, Ir, Pd, Pt or Au with oxygen or a halogen, so narrow a gap in r²SCAN+rVV10 was typically 45 to 65% narrower than HSE06's, which may itself be too wide."]}, "run_times": {"this_property": ["Our DFT code, r²SCAN+rVV10 single point with Bader charges (10 atoms, 256 k-points): 21 s on 4 vCPUs (AMD EPYC)."]}}